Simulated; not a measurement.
{"formula": "Na3MnF7", "space_group": "Cm", "property": "band gap", "method": {"name": "HSE06, without phonons or spin–orbit coupling", "program": "dft", "known_error": "In our tests on 44 magnetic insulators of 3d metals, HSE06 missed the measured gap, mostly an edge of absorption, by 0.7 eV on average, and was usually too wide."}, "notes": ["The least direct gap is taken within one spin.", "Excitations within a partly filled d shell can absorb light far below this gap.", "Coordinates of k are in the reciprocal axes of the conventional cell.", "The remaining notes are on the crystal's structure and ground state.", "r²SCAN+U can choose the wrong magnetic order, or give one to a crystal that really has none."], "caution": "The crystal's structure or ground state is in some doubt; see the notes after the results.", "values": {"band_gap_eV": 3.43, "gap_type": "between opposite spins", "valence_top_at": "Γ", "conduction_bottom_at": "zone-boundary point k = (1, 0, −0.5)", "least_direct_gap_eV": 3.5, "least_direct_gap_at": "zone-boundary point k = (1, 0, −0.5)", "sizes_of_the_largest_moments_within_atomic_spheres_μB": {"Mn": 2.54}}, "structure": {"cell": {"a": 7.544, "b": 7.414, "c": 5.68, "beta": 116.5}, "sites": [["Na", "2a", 0, 0, 0], ["Na", "4b", 0.0119, 0.2694, 0.536], ["Mn", "2a", 0.4996, 0, 0.0278], ["F", "2a", 0.3502, 0, 0.2076], ["F", "2a", 0.6567, 0, 0.859], ["F", "2a", 0.9824, 0, 0.6169], ["F", "4b", 0.1437, 0.3183, 0.2432], ["F", "4b", 0.3539, 0.1754, 0.8045]], "relaxed_in": "r²SCAN+U (U = 1.7 eV on Mn)", "starting_structure": "a calculated one from the Alexandria database"}, "ground_state": {"method": "r²SCAN+U", "program": "dft", "energy_above_hull_meV_per_atom": 65, "band_gap_eV": 1.96, "magnetic_order": "ferromagnetic", "kind_of_order_is_decided_in_this_method": false}, "notes_on_the_results": {"notes": ["The valence top is in the minority spin, and the conduction bottom in the other.", "The remaining notes are on the crystal's structure and ground state.", "An estimate puts this formula's other structure higher. It rests on a stored DFT result in the DFT code's r²SCAN+U+rVV10, shifted by a fit to the scale of the DFT code's r²SCAN+U. Only the shift depends on a structure that a learned potential relaxed.", "The magnetic order is undecided, since the lowest states are too close to rank with confidence.", "The gap depends on the order: in r²SCAN+U and on the same k-points, another state, with opposed spins and no net moment, has a gap that is 0.11 eV wider."]}, "run_times": {"this_property": ["HSE06 single point with band energies (11 atoms, 48 k-points, bands at 5 k-points, spin-polarised): 49 s on 16 vCPUs (Intel Xeon)."]}}